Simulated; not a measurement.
{"material": "amorphous Ge₅Te₅₂S₄₃", "nominal_atomic_percent": {"Ge": 5.0, "S": 43.0, "Te": 52.0}, "how_its_cells_were_made": "A learned potential (a NEP) cooled 6 melts of about 100 atoms (starting temperature 1200 K) at 0.7 K/ps, under 0.3 GPa, and another, PET-MAD, annealed them. VASP, in r²SCAN+rVV10 without spin, then relaxed each glass's atoms and volume at 0 K. The melts were cooled under a load, which was chosen to bring six trial glasses near their measured densities. So fast a quench leaves more disorder than a real glass has, and the composition may really crystallise or unmix.", "cell": "Number 2 of 6. One cell's values scatter about the glass's.", "atoms_in_the_cell": {"Ge": 5, "S": 43, "Te": 52}, "structure": {"method": "A learned potential's quench, last relaxed in r²SCAN+rVV10 by our DFT code.", "cubic_cell_side_angstrom": 14.528, "positions_angstrom": {"Ge": [[0.62, 8.48, 9.46], [1.78, 11.03, 11.39], [0.39, 5.54, 9.19], [1.44, 3.93, 12.17], [1.18, 8.63, 4.23]], "S": [[3.23, 3.79, 10.93], [7.0, 5.7, 5.32], [1.66, 5.21, 14.01], [2.49, 11.54, 13.38], [0.93, 1.9, 13.11], [14.12, 4.47, 11.03], [11.48, 4.11, 8.2], [12.02, 9.29, 3.54], [9.14, 13.9, 2.93], [0.36, 3.09, 4.12], [7.72, 8.52, 3.02], [3.67, 10.5, 10.28], [11.76, 1.64, 12.45], [6.99, 5.74, 13.55], [4.08, 9.92, 1.03], [2.13, 6.85, 9.77], [0.67, 4.85, 3.12], [10.9, 10.61, 7.3], [6.04, 10.83, 7.81], [8.11, 2.56, 3.85], [8.09, 5.49, 8.43], [13.46, 7.19, 8.82], [2.42, 7.42, 5.75], [4.6, 8.73, 2.59], [13.54, 13.27, 6.73], [5.34, 12.81, 3.67], [2.49, 10.49, 4.13], [9.02, 0.8, 6.79], [7.83, 10.51, 2.56], [4.7, 5.39, 7.65], [1.04, 7.79, 2.19], [0.66, 4.26, 7.46], [11.98, 1.44, 4.19], [2.72, 4.89, 2.86], [5.84, 2.83, 0.92], [0.32, 9.33, 11.49], [8.28, 2.08, 11.88], [12.65, 4.74, 14.12], [0.49, 12.5, 10.33], [5.48, 5.39, 4.07], [11.62, 7.23, 12.0], [0.81, 10.01, 7.89], [6.27, 7.7, 1.82]], "Te": [[13.48, 9.29, 5.46], [11.95, 6.89, 2.84], [10.21, 3.48, 11.96], [4.58, 0.13, 12.66], [8.68, 1.45, 9.39], [8.89, 9.07, 9.41], [6.87, 7.99, 10.89], [9.27, 11.17, 5.5], [6.23, 0.08, 9.52], [13.42, 1.13, 6.84], [3.33, 14.28, 0.7], [1.63, 9.57, 0.48], [6.75, 13.25, 13.67], [4.75, 3.39, 13.07], [5.16, 1.58, 5.75], [13.96, 1.34, 2.52], [3.32, 5.16, 5.32], [11.09, 13.72, 4.42], [5.62, 0.35, 2.35], [4.8, 7.64, 8.24], [12.26, 0.95, 10.15], [13.27, 12.99, 13.39], [9.06, 6.72, 14.16], [13.11, 7.12, 13.86], [11.72, 3.99, 1.7], [8.18, 2.61, 0.43], [12.7, 4.69, 6.22], [7.79, 13.15, 6.88], [6.69, 8.84, 6.61], [1.21, 11.86, 2.62], [12.52, 13.19, 1.59], [11.74, 12.58, 8.42], [2.14, 13.94, 9.25], [9.95, 10.58, 1.09], [7.93, 3.34, 6.14], [3.3, 10.64, 7.86], [10.1, 12.58, 11.37], [10.39, 5.88, 4.91], [2.04, 2.3, 0.69], [0.42, 1.61, 9.3], [8.42, 9.37, 13.67], [10.14, 0.2, 0.88], [8.9, 4.47, 2.53], [4.02, 5.96, 13.92], [7.4, 5.25, 10.87], [1.58, 14.39, 4.15], [11.02, 9.77, 11.54], [3.94, 13.48, 5.53], [4.42, 1.94, 8.37], [12.59, 10.36, 13.97], [10.33, 6.27, 8.77], [7.43, 11.9, 11.33]]}}, "density": {"method": "The volume that VASP's r²SCAN+rVV10 gave after the learned potential's quench.", "known_error": "It was about 4% under the measured density in 32 chalcogenide glasses and films.", "g_per_cm3": 4.54}, "thermal_conductivity": {"method": "Calculated by the harmonic theory of Allen and Feldman, in r²SCAN+rVV10 without spin, by our plane-wave PAW DFT code. That relaxed the cell's atoms again at its volume, to 0.003 eV/Å, and found its force constants by perturbation theory, at 300 eV and Γ. They were interpolated to 4×4×4 wavevectors. The long-ranged forces of the Born charges are left out in this cell, where the filled and empty levels at that k-point, which may be a defect's, lie within 0.5 eV, and the levels there are smeared by 0.05 eV. A mode's diffusivity sums its couplings to the others by the heat flux, and we gave that sum's delta function a Gaussian's standard deviation of 0.37 meV, which is four spacings of the lower half of the modes. The modes have Bose–Einstein statistics, and the structure is frozen at every temperature. Anharmonicity, the long free paths of sound waves, any electrons' heat and a film's interfaces are left out.", "known_error": "It usually reads low, and it failed its check on changes. For about 35 chalcogenide glasses and films at room temperature, it gave a median of about 0.75 of the measured value, and 0.6 to 1.15 for eight in ten. Most bulk selenides read about 0.7, as did Ge₂Sb₂Te₅, the best-measured film, while one laboratory's films and two Te-rich glasses mostly read high. It followed the changes among bulk Ge–Ga–Se glasses, but among like tellurides it did worse than assuming none. Other temperatures are unchecked, and many such glasses soften or crystallise below 600 K.", "cautions": ["Some of these results are doubtful; see the notes after them."], "at_300_k_w_per_m_k": 0.149, "along_x_y_and_z_at_300_k_w_per_m_k": [0.151, 0.148, 0.148], "by_temperature_w_per_m_k": {"100 K": 0.137, "150 K": 0.144, "200 K": 0.147, "250 K": 0.148, "300 K": 0.149, "400 K": 0.15, "500 K": 0.15, "600 K": 0.15}, "notes_on_the_results": {"cautions": ["In this cell, some interpolated modes away from Γ are imaginary, and are left out."]}}, "run_times": ["r²SCAN+rVV10 relaxation, perturbation theory and Allen–Feldman sums in our DFT code (100 atoms): 655 s on 16 vCPUs (AMD EPYC)."]}